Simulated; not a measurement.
{"formula": "Mg3Mn4S8", "space_group": "C2/m", "property": "electric field gradients and quadrupole couplings", "method": {"name": "r²SCAN", "program": "dft", "known_error": "In our tests on 74 crystals, none a known magnet or with a U, 83 quadrupole couplings lay typically 10% from the measured ones, but small ones can be far off, and in four salts with nearly degenerate d orbitals Fe's Mössbauer splittings were mostly 1.6 to 3 times too large."}, "notes": ["The gradients are those of the magnetic state, whose order, uneven filling of the orbitals or slight distortion can give a site a gradient or an asymmetry that the structure's symmetry forbids. An NQR line leaves out the hyperfine field of that order, which would split it.", "The remaining notes are on the crystal's structure and ground state.", "Without a U, r²SCAN can turn an insulating sulfide or selenide with moments into a metal, as r²SCAN did GaV₄S₈ in our tests, though most such metals had no gap in HSE06 either.", "r²SCAN can give a metal moments that are too large, or that the real one lacks, and can choose the wrong order."], "caution": "Some of these results are doubtful; see the notes after them.", "values": {"sites": null}, "structure": {"cell": {"a": 10.265, "b": 10.258, "c": 7.263, "beta": 134.92}, "sites": [["Mg", "2a", 0, 0, 0], ["Mg", "4e", 0.25, 0.25, 0], ["Mn", "2b", 0, 0.5, 0], ["Mn", "2d", 0, 0.5, 0.5], ["Mn", "4f", 0.25, 0.25, 0.5], ["S", "4g", 0, 0.2501, 0], ["S", "4h", 0, 0.2603, 0.5], ["S", "4i", 0.2609, 0, 0.4998], ["S", "4i", 0.2678, 0, 0.0342]], "relaxed_in": "r²SCAN", "starting_structure": "a calculated one from the Alexandria database"}, "ground_state": {"method": "r²SCAN", "program": "dft", "energy_above_hull_meV_per_atom": 34, "magnetic_order": "ferrimagnetic", "kind_of_order_is_decided_in_this_method": false}, "notes_on_the_results": {"notes": ["The gradients are for atoms at rest. Vzz is the tensor's principal value of largest size, in 10²¹ V/m², and η its asymmetry. C_Q is the size of eQVzz/h, for ⁵⁵Mn, which has spin 5/2 and Q = +330 mb (Stone, IAEA, INDC(NDS)-0833, 2021). A site's number counts its element's sites in the structure's order. None is given as a value, since a gradient at Mn didn't settle.", "At Mn1, Vzz = −0.95 at 21° to its shortest bond (to S) and η = 0.07, so ⁵⁵Mn has C_Q = 7.62 MHz and its highest NQR line at 2.28 MHz.", "At Mn2, Vzz = +0.37 towards a neighbouring S and η = 0.89, so ⁵⁵Mn has C_Q = 2.96 MHz and its highest NQR line at 0.797 MHz. A coarser mesh of k-points changes it by 20%.", "The gradient at Mn3 didn't settle, since its Vzz of about +0.29 changes by 0.08 on a coarser mesh of k-points.", "By Löwdin's projections, Mn1's d orbitals hold 5.35 electrons, and dxy + dx²−y² − (dxz + dyz)/2 − dz² is −0.01, with z along the axis of Vzz; Mn2's d orbitals hold 5.33 electrons, and dxy + dx²−y² − (dxz + dyz)/2 − dz² is +0.06, with z along the axis of Vzz. These counts move charge from anions to cations, so they compare only between sites with like neighbours, and to about 0.03 electron. A positive imbalance makes Vzz more positive, but uneven p orbitals, which aren't counted, often outweigh it.", "Vzz at other sites: Mg1 −0.19, Mg2 −0.21, S1 +3.96, S2 −4.93, S3 −4.24, S4 +5.37.", "At another element's site that isn't called unsure, a coarser mesh of k-points may change the gradient by up to a quarter, or by 0.04 × 10²¹ V/m² where it is small.", "The remaining notes are on the crystal's structure and ground state.", "The magnetic order is undecided, since the lowest states are too close to rank with confidence."]}, "run_times": {"this_property": ["r²SCAN single point with electric field gradients, 2 runs (15 atoms, spin-polarised): 51 s (7×7×7 k-mesh) and 1.7 min (9×9×9 k-mesh) on 16 vCPUs (AMD EPYC).", "r²SCAN single point (15 atoms, 360 k-points, spin-polarised): 64 s on 16 vCPUs (AMD EPYC).", "Together these used 58 vCPU-minutes."]}}